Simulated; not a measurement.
{"formula": "Li4(BH4)(NH2)3", "space_group": "I2_13", "property": "effective masses", "method": {"name": "r²SCAN without spin–orbit coupling or phonons, as the bare bands' conductivity masses, averaged over each edge's carriers at 300 K", "program": "The DFT code and BoltzTraP2 26.3.1", "known_error": "We have no test on bands as narrow as its holes', whose masses depend strongly on the functional, and whose real carriers often hop as small polarons, while in our tests the electrons' masses of 12 semiconductors were 8% off HSE06's."}, "notes": ["The distance to the next band is the least at one k-point, among the states within 0.1 eV of the edge.", "The remaining notes are on the crystal's structure and ground state.", "The gap in r²SCAN is typically 20 to 30% too narrow, by our tests."], "caution": "The crystal's structure or ground state is in some doubt; see the notes after the results.", "structure": {"cell": {"a": 10.472}, "sites": [["Li", "8a", 0.267, 0.267, 0.267], ["Li", "12b", 0.7304, 0, 0.25], ["Li", "12b", 0.9676, 0, 0.25], ["B", "8a", 0.1385, 0.1385, 0.1385], ["N", "24c", 0.1104, 0.3675, 0.8475], ["H", "8a", 0.0713, 0.0713, 0.0713], ["H", "24c", 0.0547, 0.4468, 0.8568], ["H", "24c", 0.0721, 0.3346, 0.3689], ["H", "24c", 0.1056, 0.1324, 0.2501]], "relaxed_in": "r²SCAN", "starting_structure": "a measured one from the Crystallography Open Database"}, "values": {"electron_mass_mₑ": 0.64, "electron_density_of_states_mass_mₑ": 0.63, "effective_density_of_conduction_states_at_300_K_per_cm3": 1.2e+19, "conduction_bottom_at": "Γ", "distance_to_the_next_conduction_band_eV": 1.28, "hole_mass_mₑ": 13, "hole_density_of_states_mass_mₑ": 12, "effective_density_of_valence_states_at_300_K_per_cm3": 1e+21, "valence_top_at": "H", "distance_to_the_next_valence_band_eV": 0.0}, "ground_state": {"method": "r²SCAN", "program": "dft", "energy_above_hull_meV_per_atom": 5, "magnetic_order": "none"}, "notes_on_the_results": {"notes": ["Two bands meet at the valence top.", "The remaining notes are on the crystal's structure and ground state.", "Its volume ends 6% smaller than in the measured structure from which it began, which is beyond the usual error."]}, "run_times": {"this_property": ["r²SCAN single point with band energies, 5 runs (72 atoms, 3×3×3 k-mesh): from 12 s (bands at 11 k-points) to 1.7 min (bands at 320 k-points) on 16 vCPUs (AMD EPYC), summing to 3.9 min.", "BoltzTraP2, band interpolation and Boltzmann transport (72 atoms, 8 bands, 88 irreducible k-points): 4 s on 4 vCPUs (AMD EPYC).", "Together these used 62 vCPU-minutes."]}}